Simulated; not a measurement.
{"formula": "YB6", "space_group": "Pm-3m", "property": "orbital make-up of the electronic states", "method": {"name": "r²SCAN, with Löwdin's projections of the states", "program": "our DFT code", "known_error": "In our tests on 61 crystals, our DFT code and VASP agreed within 0.05 eV on a centre and 1 point on a share nine times in ten, but another choice of orbitals often changes a share by 10 to 60% of itself, and typically moves a centre by 0.1 eV, or by 0.3 for an early metal's d and 0.7 for a metal's p."}, "notes": ["Our DFT code projects the states on free atoms' orbitals, made orthogonal by Löwdin's method, and our own script averages over energy, so counts and shares are approximate.", "A shell's centre is the mean energy of the middle 80% of its filled states, over all its element's atoms, and its marks are the means around their 10% and 90% points. Its count includes its share of the bonds, so a formally empty shell has one too.", "Energies are from the Fermi level, and states are counted down to −17 eV. A shell may have gaps between its marks, so its centre is a mean and needn't be a level. Weight in a distant band can pull a mark far out, and the centre too.", "Densities of states are of both spins, and are converged to about 5%, except beside narrow peaks and in dips. Those at the Fermi level are averaged over about 0.1 eV, so beside a steep edge they take in its tail.", "The rest of the states lies in shells that aren't named, such as most elements' outer s, or in no orbital, as between the atoms. Most metals' empty p shells aren't projected on, so their neighbours' counts and shares take in part of that weight.", "The d shell of Y is wide enough to take in part of the neighbours' states, so its weight in the filled states and at the Fermi level can be too high."], "structure": {"cell": {"a": 4.089}, "sites": [["Y", "1a", 0, 0, 0], ["B", "6f", 0.1989, 0.5, 0.5]], "relaxed_in": "r²SCAN", "starting_structure": "a calculated one from the Materials Project"}, "values": {"filled_shells": {"Y 4d": {"electrons_per_atom": 1.6, "centre_eV": -4.6, "lower_mark_eV": -10.3, "upper_mark_eV": -0.5}, "B 2p": {"electrons_per_atom": 2.5, "centre_eV": -6.28, "lower_mark_eV": -12.4, "upper_mark_eV": -3.0}}, "states_at_the_fermi_level_per_eV_per_atom": 0.11, "mean_states_per_eV_per_atom_in_ranges_from_the_fermi_level": {"−1.5 to 0 eV": 0.077, "−0.3 to 0 eV": 0.11, "0 to 0.3 eV": 0.11, "0 to 1.5 eV": 0.2}, "shares_at_the_fermi_level_percent": {"Y 4d": 50, "B 2p": 45, "the rest": 5}, "states_at_the_fermi_level_per_eV_per_atom_of_its_element": {"Y 4d": 0.4, "B 2p": 0.06}}, "ground_state": {"method": "r²SCAN", "program": "our DFT code", "energy_above_hull_meV_per_atom": 13, "magnetic_order": "none"}, "notes_on_the_results": {"notes": ["Within 1.5 eV of the Fermi level the density of states, per eV and atom and averaged over about 0.1 eV, is highest (0.39) at +1.35 eV. Within 1.5 eV of the Fermi level it is lowest (0.046) at the lower end of that range."]}, "run_times": {"this_property": ["Our DFT code, r²SCAN single point with density of states (7 atoms, 9×9×9 k-mesh, 16×16×16 k-mesh for the density of states): 5 s on 4 vCPUs (AMD EPYC)."]}}